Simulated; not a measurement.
{"material": "amorphous SiO₂/largely crystalline HfO₂ with an oxide layer of 75% Th and 25% Sr", "family": "dipole layers between amorphous silica and largely crystalline hafnia", "design": {"dopant": "Sr", "codopant": "Th", "share": 75}, "added_cations_1e14_per_cm2": {"Sr": 1.81, "Th": 5.44}, "method": "Learned potentials made this structure. NEP89 quenched the two films, and PET-MAD relaxed them, and then, with every mass set to 25 u, melted the middle of the stack at 5000 K, held it at 3200 K for 4.5 ps, cooled it to 1400 K in 9 ps and then to 100 K, and relaxed it. r²SCAN at 500 eV (PAW, Γ point, dipole correction) then relaxed it for up to 12 steps, towards 0.12 eV/Å. Atoms tagged 0 stayed where the potentials put them, and those tagged 2 moved as one body. The undoped stacks' and crystalline oxides' values were calculated beforehand in the DFT code, with the same PAW files. A threshold shift is the vacuum step of a blank, which is the same stack with a layer of HfO₂, less this stack's.", "check_against_measurements": "This method missed its check: for six elements, differences between mean shifts were 0.32 V off, where 0.25 was allowed and predicting no change gives 0.44. That supports a large change's direction, and not its size. The other quantities are unchecked. Measured with Sr alone, in other stacks: the most negative of five caps of unknown dose (Kirsch et al., Applied Physics Letters, 2008), whose shifts were 0.25 to 0.6 V in size (Sivasubramani et al., VLSI Symposium 2007). No measured shift was compared for Th.", "limits": "There is no silicon channel, gate metal or fixed charge, and the layer was put at the interface by hand. The potentials have no explicit long-range electrostatics. PET-MAD's energies favour large dipoles more than r²SCAN's do, so it probably exaggerates differences between layers. The slab's free faces can set its gap. The melt's height is fixed by an assumed volume for each oxide, which the added thickness mostly repeats.", "note": "This is one small glass. Its step scatters from glass to glass by 0.6 to 1.2 V, depending on the layer, so only the mean of many is a prediction. A state's shares are as the DFT code divides it among the atoms, and another division would give other shares.", "zero_of_the_shifts": "The blank only adds HfO₂ to HfO₂, which should shift nothing, yet its vacuum step lies 0.26 ± 0.05 V from that of the stack with no layer, for an unknown cause. So the zero of these shifts is unsure by about that much, and those from the blank were mostly more negative than the measured ones.", "threshold_shift_of_all_cells_V": {"mean": -0.555, "standard_error": 0.072, "cells": 128, "mean_from_the_stack_with_no_layer": -0.291}, "r2SCAN": {"vacuum_step_hafnia_less_silica_eV": -1.186, "slab_gap_eV": 4.481, "highest_filled_state_shares": {"O": 0.95, "Si": 0.0, "Hf": 0.04, "Th": 0.0, "Sr": 0.0}, "lowest_empty_state_shares": {"O": 0.41, "Si": 0.01, "Hf": 0.5, "Th": 0.08, "Sr": 0.0}, "threshold_shift_V": -0.605, "largest_force_left_eV_per_angstrom": 0.097, "dopants": {"Sr": {"effective_coordination_number": 6.07, "oxygen_bond_angstrom": 2.604, "share_of_its_oxygens_on_Si": 0.57, "share_of_its_oxygens_on_Hf": 0.5}, "Th": {"effective_coordination_number": 5.87, "oxygen_bond_angstrom": 2.369, "share_of_its_oxygens_on_Si": 0.5, "share_of_its_oxygens_on_Hf": 0.62}}, "Si_O_Si_bridges": 38, "oxygens_on_one_Si": 20, "O_O_bonds": 0}, "structure_from_the_learned_potentials": {"cell_angstrom": [10.5, 10.5, 30.0], "elements": "O O Si O Si O Si O O O O Si O Si O O Si O O O O O O Si O O O O Si O O O Si Si Si O O Si O O Si O Si O O Si Si O O Si O Si Si O Si Si O O O O O O O O O O O Si O O Si Si Hf O O Hf O Hf Hf O O O O O O Hf O Hf O O O O O Hf Hf O Hf Hf O O Hf Hf O O Hf Hf Hf O O Hf O Hf O O O O O O Hf Hf O O O Hf O Hf O O O O O O O O O O O O Hf O O O Hf Hf O O O Th Th Th Sr O O O O O O O Sr O O Th O Th Th O", "tags": "1110001100010010101011111100111101111010010011000101000010111001101101012222221122122222112122221221112112112121112222121212112111211111211211211111111111111111111111", "positions_angstrom": [[7.452, 2.871, 10.71], [3.161, 5.921, 10.193], [2.47, 7.131, 11.058], [10.055, 2.446, 9.212], [4.059, 4.326, 6.262], [10.076, 6.903, 8.054], [1.111, 1.895, 12.668], [8.945, 3.318, 15.333], [9.13, 8.247, 6.175], [6.52, 6.773, 8.017], [8.006, 0.011, 6.107], [3.9, 1.124, 12.427], [5.602, 4.932, 6.196], [1.937, 6.441, 5.954], [1.256, 7.588, 10.011], [5.473, 0.71, 6.845], [6.034, 5.483, 12.042], [7.048, 4.171, 8.249], [5.75, 7.079, 12.203], [9.766, 10.467, 7.96], [8.719, 0.231, 10.385], [5.348, 7.973, 9.777], [3.723, 0.919, 10.803], [3.849, 1.927, 9.522], [5.361, 2.43, 9.23], [1.68, 6.962, 12.44], [3.003, 5.303, 5.416], [2.064, 6.485, 7.58], [7.984, 9.49, 11.175], [6.606, 3.921, 19.933], [1.13, 4.512, 9.315], [5.107, 4.667, 13.059], [3.913, 1.186, 6.689], [5.241, 8.332, 11.328], [6.452, 3.575, 9.662], [0.536, 0.432, 12.985], [3.178, 3.308, 9.996], [9.46, 9.825, 6.47], [5.883, 4.894, 10.508], [7.665, 1.368, 8.302], [1.809, 9.397, 6.212], [8.006, 8.086, 10.167], [6.841, 5.403, 7.194], [6.835, 9.361, 8.221], [8.815, 8.995, 12.457], [0.223, 3.493, 10.248], [6.793, 7.977, 9.076], [0.389, 10.054, 5.686], [3.007, 0.001, 5.979], [10.475, 7.949, 16.229], [3.948, 2.685, 5.97], [2.77, 4.651, 9.209], [1.074, 7.456, 8.415], [0.328, 6.162, 5.649], [9.141, 1.09, 8.976], [9.542, 6.713, 6.527], [4.372, 1.727, 15.622], [3.537, 4.511, 7.743], [2.68, 2.046, 13.061], [7.582, 5.298, 12.548], [9.756, 4.322, 11.209], [3.166, 1.264, 8.134], [1.465, 8.93, 7.774], [3.927, 10.272, 13.341], [3.592, 8.292, 11.525], [2.218, 7.992, 5.45], [0.136, 2.937, 13.539], [10.494, 2.908, 15.199], [8.254, 5.712, 6.414], [1.006, 2.4, 11.162], [6.946, 0.243, 7.351], [5.812, 8.18, 16.071], [9.861, 8.76, 24.146], [2.857, 2.263, 22.578], [8.106, 4.667, 24.573], [8.109, 0.853, 23.058], [9.855, 2.265, 22.575], [4.608, 0.853, 23.061], [5.836, 0.85, 14.52], [8.075, 6.474, 20.964], [2.857, 7.511, 22.561], [1.109, 9.905, 24.578], [7.062, 8.442, 17.12], [8.112, 9.909, 24.579], [9.859, 4.983, 22.758], [6.359, 8.762, 24.15], [6.357, 10.238, 22.769], [1.11, 6.098, 23.041], [6.513, 2.94, 14.869], [9.752, 3.711, 19.912], [4.605, 9.908, 24.584], [5.973, 4.262, 17.072], [9.864, 7.511, 22.558], [2.859, 3.516, 24.159], [6.358, 3.519, 24.154], [8.106, 2.223, 24.53], [2.886, 1.573, 20.177], [9.857, 3.517, 24.157], [9.86, 10.237, 22.763], [6.477, 6.278, 18.783], [8.038, 10.197, 17.949], [7.41, 2.829, 16.672], [4.61, 2.221, 24.534], [6.225, 6.607, 15.68], [4.741, 4.679, 18.74], [1.109, 0.852, 23.057], [8.276, 4.951, 19.645], [9.643, 0.371, 18.899], [1.108, 7.462, 24.517], [6.183, 7.64, 20.289], [1.109, 4.661, 24.575], [2.924, 7.154, 20.447], [3.488, 3.977, 17.204], [9.577, 9.256, 16.702], [6.359, 4.984, 22.753], [8.111, 7.469, 24.512], [6.354, 2.264, 22.574], [2.86, 4.981, 22.761], [7.75, 6.335, 17.038], [8.109, 6.102, 23.039], [4.421, 8.41, 19.62], [4.61, 4.665, 24.575], [7.666, 8.968, 19.668], [2.858, 8.76, 24.149], [3.145, 5.928, 18.903], [9.971, 1.787, 20.28], [1.104, 2.218, 24.531], [4.74, 6.193, 20.943], [1.028, 6.397, 20.884], [3.128, 0.347, 18.587], [6.361, 7.514, 22.56], [1.674, 8.558, 19.577], [7.61, 0.744, 16.139], [2.409, 9.935, 16.195], [6.974, 1.508, 18.452], [8.401, 4.45, 17.62], [4.612, 7.468, 24.512], [4.703, 0.838, 20.94], [6.258, 1.997, 20.356], [2.858, 10.236, 22.765], [1.121, 0.886, 20.983], [4.284, 3.01, 19.716], [4.609, 6.1, 23.04], [2.867, 8.936, 17.881], [8.092, 1.267, 20.945], [3.449, 6.448, 14.792], [4.36, 8.172, 16.776], [2.426, 1.728, 16.791], [9.966, 8.032, 20.25], [9.429, 10.249, 14.415], [1.062, 4.972, 18.06], [1.561, 2.48, 18.903], [1.298, 7.609, 17.093], [9.416, 6.727, 16.024], [5.825, 9.301, 14.918], [0.226, 1.362, 15.659], [5.327, 1.785, 12.79], [6.335, 9.568, 11.523], [9.682, 6.683, 11.822], [1.143, 3.709, 15.952], [9.283, 6.619, 18.699], [4.554, 4.489, 15.188], [7.794, 0.965, 13.493], [2.773, 8.36, 14.267], [8.069, 3.12, 12.772], [0.445, 8.391, 14.702]]}, "structure_after_r2SCAN": {"cell_angstrom": [10.5, 10.5, 30.0], "elements": "O O Si O Si O Si O O O O Si O Si O O Si O O O O O O Si O O O O Si O O O Si Si Si O O Si O O Si O Si O O Si Si O O Si O Si Si O Si Si O O O O O O O O O O O Si O O Si Si Hf O O Hf O Hf Hf O O O O O O Hf O Hf O O O O O Hf Hf O Hf Hf O O Hf Hf O O Hf Hf Hf O O Hf O Hf O O O O O O Hf Hf O O O Hf O Hf O O O O O O O O O O O O Hf O O O Hf Hf O O O Th Th Th Sr O O O O O O O Sr O O Th O Th Th O", "tags": "1110001100010010101011111100111101111010010011000101000010111001101101012222221122122222112122221221112112112121112222121212112111211111211211211111111111111111111111", "positions_angstrom": [[7.516, 2.889, 10.652], [3.274, 5.897, 10.096], [2.577, 7.058, 10.98], [10.055, 2.446, 9.212], [4.059, 4.326, 6.262], [10.076, 6.903, 8.054], [1.393, 1.561, 12.5], [9.273, 3.065, 15.157], [9.13, 8.247, 6.175], [6.52, 6.773, 8.017], [8.006, 0.011, 6.107], [4.202, 0.908, 12.322], [5.602, 4.932, 6.196], [1.937, 6.441, 5.954], [1.309, 7.539, 10.009], [5.473, 0.71, 6.845], [6.278, 5.504, 11.94], [7.048, 4.171, 8.249], [5.685, 7.002, 12.247], [9.766, 10.467, 7.96], [8.777, 0.2, 10.363], [5.39, 7.989, 9.841], [3.921, 0.779, 10.708], [3.924, 1.88, 9.501], [5.413, 2.418, 9.18], [1.88, 6.713, 12.37], [3.003, 5.303, 5.416], [2.064, 6.485, 7.58], [8.109, 9.408, 11.12], [7.092, 3.59, 19.677], [1.219, 4.409, 9.378], [5.733, 4.404, 12.992], [3.913, 1.186, 6.689], [5.292, 8.341, 11.402], [6.478, 3.574, 9.644], [0.946, 0.052, 12.803], [3.299, 3.265, 10.042], [9.46, 9.825, 6.47], [5.924, 4.926, 10.441], [7.665, 1.368, 8.302], [1.809, 9.397, 6.212], [8.068, 8.053, 10.089], [6.841, 5.403, 7.194], [6.835, 9.361, 8.221], [9.015, 8.867, 12.33], [0.369, 3.322, 10.293], [6.793, 7.977, 9.076], [0.389, 10.054, 5.686], [3.007, 0.001, 5.979], [10.73, 7.59, 15.955], [3.948, 2.685, 5.97], [2.844, 4.581, 9.226], [1.074, 7.456, 8.415], [0.328, 6.162, 5.649], [9.141, 1.09, 8.976], [9.542, 6.713, 6.527], [4.764, 1.26, 15.505], [3.537, 4.511, 7.743], [2.947, 1.763, 12.97], [7.864, 5.447, 12.25], [9.987, 4.093, 11.372], [3.166, 1.264, 8.134], [1.465, 8.93, 7.774], [4.38, 10.001, 13.158], [3.611, 8.262, 11.486], [2.218, 7.992, 5.45], [0.421, 2.549, 13.389], [10.822, 2.623, 15.026], [8.254, 5.712, 6.414], [1.209, 2.108, 11.006], [6.946, 0.243, 7.351], [6.252, 7.944, 15.753], [10.356, 8.37, 23.863], [3.353, 1.873, 22.294], [8.602, 4.277, 24.29], [8.605, 0.463, 22.774], [10.351, 1.875, 22.291], [5.104, 0.463, 22.778], [6.208, 0.562, 14.292], [8.578, 6.124, 20.706], [3.353, 7.12, 22.278], [1.604, 9.515, 24.295], [7.387, 8.113, 16.933], [8.608, 9.519, 24.295], [10.355, 4.593, 22.475], [6.855, 8.372, 23.867], [6.853, 9.847, 22.485], [1.606, 5.708, 22.758], [6.794, 2.665, 14.789], [10.244, 3.353, 19.673], [5.101, 9.518, 24.3], [6.432, 4.163, 16.862], [10.36, 7.121, 22.275], [3.355, 3.126, 23.876], [6.854, 3.129, 23.871], [8.602, 1.833, 24.247], [3.374, 1.224, 19.934], [10.353, 3.127, 23.873], [10.356, 9.847, 22.479], [6.941, 5.97, 18.592], [8.45, 9.864, 17.709], [7.783, 2.519, 16.506], [5.106, 1.831, 24.251], [6.546, 6.35, 15.389], [5.216, 4.389, 18.593], [1.604, 0.462, 22.773], [8.793, 4.595, 19.39], [10.078, 0.048, 18.62], [1.604, 7.072, 24.233], [6.673, 7.325, 20.063], [1.605, 4.271, 24.291], [3.414, 6.846, 20.152], [3.949, 3.602, 17.048], [9.901, 8.897, 16.514], [6.854, 4.594, 22.47], [8.607, 7.078, 24.229], [6.85, 1.874, 22.29], [3.356, 4.591, 22.477], [7.998, 5.938, 16.798], [8.605, 5.712, 22.756], [4.927, 8.093, 19.405], [5.106, 4.275, 24.291], [8.168, 8.604, 19.439], [3.354, 8.369, 23.865], [3.65, 5.694, 18.556], [10.48, 1.426, 19.997], [1.6, 1.828, 24.248], [5.197, 5.791, 20.638], [1.542, 6.042, 20.596], [3.586, 0.01, 18.31], [6.856, 7.124, 22.277], [2.126, 8.202, 19.248], [8.054, 0.466, 15.929], [2.626, 9.639, 15.968], [7.375, 1.186, 18.219], [8.812, 4.096, 17.418], [5.108, 7.078, 24.229], [5.191, 0.468, 20.661], [6.736, 1.675, 20.118], [3.354, 9.846, 22.482], [1.612, 0.489, 20.71], [4.739, 2.713, 19.565], [5.105, 5.71, 22.756], [3.251, 8.647, 17.568], [8.578, 0.912, 20.672], [3.679, 6.084, 14.617], [4.73, 8.054, 16.311], [2.803, 1.419, 16.564], [10.424, 7.672, 19.972], [9.72, 10.066, 14.214], [1.528, 4.703, 17.817], [2.003, 2.126, 18.696], [1.649, 7.259, 16.69], [9.665, 6.376, 15.772], [6.508, 9.045, 14.616], [0.528, 1.092, 15.546], [5.584, 1.647, 12.67], [6.492, 9.489, 11.566], [9.92, 6.582, 11.769], [1.52, 3.421, 15.719], [9.795, 6.235, 18.454], [4.882, 4.284, 15.05], [8.129, 0.873, 13.279], [2.958, 8.019, 14.125], [8.128, 3.103, 12.72], [0.624, 8.088, 14.424]]}, "run_times": ["melt and quench of 2 cells with the learned potential PET-MAD, 64 runs (166 atoms): 2,112 to 5,669 s each on 4 vCPUs (AMD EPYC, Intel Xeon).", "r²SCAN relaxation, 128 runs (166 atoms): 172 to 1,540 s each on 16 vCPUs (AMD EPYC, Intel Xeon).", "HSE06 single point, 4 runs (166 atoms): 456 to 964 s each on 16 vCPUs (AMD EPYC, Intel Xeon)."]}